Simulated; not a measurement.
{"formula": "Sr2TaVO6", "space_group": "I4/m", "property": "refractive index and optical absorption", "method": {"name": "r²SCAN+U by independent particles, moved to HSE06's gap, without excitons, local fields, phonons or spin–orbit coupling", "program": "dft", "known_error": "We have no test on magnets, and in our tests on 54 other crystals with direct gaps over 1.2 eV, it missed the refractive index measured below the gap by 3% on average."}, "notes": ["HSE06 can hold up moments and open a false gap in a compound that is really a metal, as many with one d electron or a mixed valence are.", "The onsets share the error of HSE06's gap. In our tests on seven magnetic oxides of Ti or V, HSE06's gap was 0.9 to 2.2 eV wider than the measured one.", "The remaining notes are on the crystal's structure and ground state.", "In our tests on oxides, the gap in r²SCAN with a U missed measured ones by 0.5 eV on average, and was about as often too wide as too narrow.", "r²SCAN+U can choose the wrong magnetic order, or give one to a crystal that really has none."], "caution": "Some of these results are doubtful; see the notes after them.", "structure": {"cell": {"a": 5.548, "c": 8.092}, "sites": [["Sr", "4d", 0, 0.5, 0.25], ["Ta", "2a", 0, 0, 0], ["V", "2b", 0, 0, 0.5], ["O", "4e", 0, 0, 0.2447], ["O", "8h", 0.2141, 0.286, 0]], "relaxed_in": "r²SCAN+U (U = 1 eV on V)", "starting_structure": "a calculated one from the Materials Project"}, "values": {"refractive_index_at_long_wavelengths": 2.11, "electronic_permittivity": 4.44, "refractive_index_at_589_nm": 2.17, "refractive_index_at_589_nm_by_polarisation": {"across c": 2.18, "along c": 2.16}, "birefringence_at_long_wavelengths": 0.014, "birefringence_at_589_nm": 0.014, "abbe_number": null, "onset_of_direct_absorption_at_1_per_μm_eV": 4.15, "onset_above_band_gap_eV": 2.1, "onset_of_direct_absorption_at_10_per_μm_eV": 4.27, "direct_absorption_at_589_nm_per_μm": 0, "efficiency_of_an_ideal_solar_cell_0.5_μm_thick_by_direct_absorption_percent": 0.4}, "ground_state": {"method": "r²SCAN+U", "program": "dft", "energy_above_hull_meV_per_atom": 0, "magnetic_order": "antiferromagnetic"}, "notes_on_the_results": {"notes": ["Every transition is moved up by 1.27 eV, which makes the least direct gap 2.12 eV, as in HSE06. The band gap in HSE06 is 2.06 eV, and without phonons nothing is absorbed between the two.", "The transition across r²SCAN+U's least direct gap is forbidden or nearly so: its Kane energy 2|p|²/m is under 0.01 eV. The first transition at that point whose mean Kane energy is 1 eV or more lies 2.18 eV higher.", "Direct absorption that is under 1 per μm, but can still matter in a thick piece, begins at the least direct gap of 2.12 eV.", "The polarisations' onsets lie close together: their spread, from where one reaches 1 per μm to where all do, is 0.07 eV.", "Up to 9 eV, the mean ε₂, smoothed, has peaks of 5.8 at 4.4 eV, 1.6 at 5.5 eV and 6.9 at 7.3 eV.", "The mean index rises by 0.0506 from 656 to 486 nm, for an Abbe number of 23.2, which doesn't count, since the crystal absorbs at or near those wavelengths.", "Sunlight (AM1.5G) offers 13.3 mA/cm² above the band gap of 2.06 eV, of which a film 500 nm thick on a mirror, with no reflection at its front, absorbs 0.3 by direct transitions. With only the radiative loss of a perfect absorber with that gap, a film's efficiency would be 0.4%. That is as uncertain as the absorption near the edge.", "The shift exceeds the gap that it corrects, so the strength of the absorption near the edge is uncertain. Where that absorption is strong, the index is uncertain too, even at long wavelengths. In a magnet one shift for all transitions is crude, and those within an ion's own shell, which colour many such crystals, are missing."]}, "run_times": {"this_property": ["HSE06 single point with band energies (20 atoms, 36 k-points, bands at 9 k-points, spin-polarised): 73 s on 16 vCPUs (AMD EPYC).", "r²SCAN+U single point with independent-particle optics, 2 runs (20 atoms, 150 k-points, spin-polarised): 83 s (1 k-point for the optics, 66 empty bands) and 23 min (96 empty bands) on 16 vCPUs (AMD EPYC).", "Together these used 6.7 vCPU-hours."]}}